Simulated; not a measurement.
{"formula": "YCo4Al", "space_group": "P-6m2", "property": "magnetocrystalline anisotropy and orbital moments", "method": {"name": "r²SCAN with spin–orbit coupling, in the projected form, by second variation, summed by tetrahedra, without the spins' canting", "program": "dft", "known_error": "On 20 ferromagnetic metals in our tests, given their measured structures and orders, it had the measured easy direction for 16 and the anisotropy constant within a factor of two for 10, but another order can reverse its sign. r²SCAN has no unique form for spins that can tilt. On 60 random magnets with small cells, in the DFT code but with smearing, older PAW data and coarser k-meshes, the spin–orbit part in its multicollinear form, which we trust less, differed from the projected form's by a median of 21%, and had the other sign for 6."}, "notes": ["The anisotropy field is 2K/M, the magnetic hardness is √(K/μ₀M²), and the bound on the energy product is for a coercivity as large as that field.", "The anisotropy is for 0 K, and includes the dipolar energy. We haven't tested the orbital moments against measurements.", "An element's sites are numbered as they come in the structure.", "The remaining notes are on the crystal's structure and ground state.", "r²SCAN puts the magnetic metals Cr, Fe and Co too low in energy beside many of their compounds, so one that has been made can seem unstable, most of all where that element is among its competing phases.", "r²SCAN can give a metal moments that are too large, or that the real one lacks, and can choose the wrong order."], "structure": {"cell": {"a": 5.041, "c": 3.885}, "sites": [["Y", "1a", 0, 0, 0], ["Co", "1c", "1/3", "2/3", 0], ["Co", "3k", 0.497, 0.503, 0.5], ["Al", "1e", "2/3", "1/3", 0]], "relaxed_in": "r²SCAN", "starting_structure": "a calculated one from the Materials Project"}, "values": {"anisotropy_constant_MJ_per_m3": 2.25, "anisotropy_energy_meV_per_magnetic_atom": 0.3, "easy_axis": "c", "direction_is_clear_of_the_k_point_error": true, "anisotropy_field_T": 7.6, "magnetic_hardness_parameter": 2.27, "bound_on_the_energy_product_kJ_per_m3": 109, "spin_magnetisation_T": 0.74, "orbital_moments_μB": {"spins along c": {"Y": -0.025, "Co1": 0.111, "Co2": 0.097, "Al": -0.001}, "spins along a": {"Y": -0.019, "Co1": 0.08, "Co2": 0.081, "Al": -0.002}}}, "measured": ["Measured on YCo4Al (alloy, P6/mmm): saturation moment per atom 0.7 μB (4 K, magnetisation to 9 T)."], "ground_state": {"method": "r²SCAN", "program": "dft", "energy_above_hull_meV_per_atom": 76, "magnetic_order": "ferromagnetic"}, "notes_on_the_results": {"notes": ["Spin–orbit coupling is added to the collinear state by second variation. In r²SCAN the spin moments within atomic spheres are Y −0.25, Co1 1.83, Co2 1.61, Al −0.06 μB.", "The easy axis is c. Spins at right angles to it, along a, cost 0.300 meV per magnetic atom more, so K = 2.25 MJ/m³, to within about 0.07 from the k-points and how they are summed.", "In meV per magnetic atom, the energy along a less that along c is made of +0.274 from spin–orbit coupling in second variation with smearing, +0.020 from removing the smearing and +0.007 from the dipolar fields between the atoms (without a sample's shape). Half the change in each element's spin–orbit energy is Y +0.010, Co +0.260, Al +0.000. That splits what two elements cause together equally between them, and would add up to the first part if second order were exact.", "Orbital moments are means over a site's atoms, projected on orthogonalised (Löwdin) atomic orbitals, in second variation, and positive where parallel to the atom's spin.", "The dipolar part is summed over the spin density of the run without spin–orbit coupling. It leaves out each atom's field on itself, taking an atom to be all the points that lie nearest to it. With touching spheres as the atoms, it would be +0.008 meV per magnetic atom, in place of +0.007.", "In its projected form, r²SCAN sees the spin density only along the direction that is being tested, so a tilt of the spins away from that direction has no exchange field. Symmetry lets the spins cant when they lie along some of these directions. The projected form leaves out the energy of that canting, which can exceed the whole anisotropy, and reverse its sign.", "The finest k-mesh has 17,280 points. The directions' energies are summed on it by tetrahedra, which have no smearing but converge more slowly with the k-mesh. The density, the spin and orbital moments and the elements' shares have a Gaussian smearing of 0.1 eV. The PAW data and the cutoff, of 561 eV, are the defaults of the DFT code."]}, "run_times": {"this_property": ["r²SCAN single point (6 atoms, 640 k-points, spin-polarised): 24 s on 4 vCPUs (Intel Xeon).", "NumPy and SciPy, dipolar sum over the spin density: 2 s on 4 vCPUs (Intel Xeon).", "r²SCAN single point with force-theorem magnetic anisotropy, continued from the converged state, 2 runs (6 atoms, 640 k-points, spin-polarised): 2.5 min (5,120-point k-mesh for the non-self-consistent bands) and 5.8 min (17,280-point k-mesh for the non-self-consistent bands) on 4 vCPUs (Intel Xeon).", "Together these used 35 vCPU-minutes."]}}